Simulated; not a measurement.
{"formula": "Rb2MoSe3", "space_group": "C2/m", "property": "relaxed structure and formation energy", "method": {"name": "r²SCAN+rVV10", "program": "dft"}, "notes": ["A learned potential took the relaxation's first steps, and DFT finished it. No distortion of lower symmetry was looked for, except any that an order of spins or orbitals brings, so the crystal may be unstable against one.", "The hull is built from a list of measured and predicted phases of these elements, in the same method. Most of those were relaxed by a learned potential and then loosely by DFT, which in a few left the potential's cell as it was.", "In our tests the cohesive energies of 22 transition metals missed by 0.4 eV per atom on average, and a compound carries its elements' errors in proportion.", "A label such as Rb1 counts that element's sites, in the structure's order.", "The formation energy is relative to bcc Rb, bcc Mo and trigonal Se.", "Our list of phases has no other structure of this formula, so none was compared.", "Without a U, the gap in r²SCAN+rVV10 of a compound with moments on an open d shell can be several times too narrow.", "r²SCAN+rVV10 can choose the wrong magnetic order, or give one to a crystal that really has none."], "structure": {"cell": {"a": 13.753, "b": 7.239, "c": 9.952, "beta": 124.51}, "sites": [["Rb", "4i", 0.087, 0, 0.3665], ["Rb", "4i", 0.2996, 0, 0.1839], ["Mo", "4i", 0.3938, 0, 0.8356], ["Se", "4g", 0, 0.231, 0], ["Se", "4i", 0.2001, 0, 0.7746], ["Se", "4i", 0.391, 0, 0.5957]], "relaxed_in": "r²SCAN+rVV10", "before_relaxation": {"source": "a calculated one from the Open Quantum Materials Database", "space_group": "C2/m", "cell": {"a": 14.181, "b": 7.295, "c": 10.237, "beta": 125.88}, "sites": [["Rb", "4i", 0.0866, 0, 0.3683], ["Rb", "4i", 0.3034, 0, 0.1869], ["Mo", "4i", 0.3947, 0, 0.8389], ["Se", "4g", 0, 0.2283, 0], ["Se", "4i", 0.2051, 0, 0.7815], ["Se", "4i", 0.3925, 0, 0.6047]]}}, "values": {"formation_energy_eV_per_atom": -0.996, "energy_above_hull_meV_per_atom": 42, "cohesive_energy_eV_per_atom": 3.62, "band_gap_eV": 0.46, "gap_is_direct": false, "least_direct_gap_eV": 0.5, "density_g_per_cm3": 4.1, "volume_Å3_per_atom": 34.02, "magnetic_order": "antiferromagnetic", "kind_of_order_is_decided_in_this_method": true, "net_moment_μB_per_formula_unit": 0.0, "dimensions_of_bonding": 3, "is_polar": false, "nearest_neighbours_Å": {"Mo–Se": 2.37, "Rb–Se": 3.36}, "neighbours": {"Rb1": "7 Se at 3.36 to 3.63 Å", "Rb2": "7 Se at 3.49 to 3.82 Å [2 more Se at 4.52 Å]", "Mo": "4 Se (2 at 2.37 and 2 at 2.43 Å) and 1 Mo at 2.90 Å [MoSe₄ tetrahedron]", "Se1": "2 Mo at 2.43 Å (73° apart) and 4 Rb (2 at 3.55 and 2 at 3.82 Å)", "Se2": "1 Mo at 2.37 Å and 5 Rb at 3.36 to 3.64 Å", "Se3": "1 Mo at 2.37 Å and 5 Rb at 3.45 to 3.63 Å"}, "lowest_mixture_of_other_formulas": [{"formula": "Rb3MoSe4", "space_group": "Pnma", "share_of_atoms": 0.849, "formation_energy_eV_per_atom": -1.078, "structure_is_by_analogy": true}, {"formula": "RbMo3Se3", "space_group": "P6_3/m", "share_of_atoms": 0.106, "formation_energy_eV_per_atom": -0.839, "structure_is_from": "the Materials Project"}, {"formula": "MoSe2", "space_group": "R3m", "share_of_atoms": 0.045, "formation_energy_eV_per_atom": -0.754, "structure_is_from": "the Materials Project"}], "energy_above_that_mixture_meV_per_atom": 42}, "notes_on_the_results": {"notes": ["Through its 4 Se, Mo shares an edge with 1 Mo. That count leaves out Rb.", "The band gap is indirect, from the zone-boundary point k = (1, 0, 0) to the zone-boundary point k = (1, 0, −0.5). The least direct gap lies at the zone-boundary point k = (1, 0, −0.5). Here k is in the reciprocal axes of the conventional cell."], "on_the_method": {"known_error": "On compounds with a large volume per atom in our tests, it missed measured formation enthalpies by 0.06 eV per atom and volumes by 1.7% on average. Its competing phases and elements may have used any of our builds. Put on one zero, their energies agreed within 0.13 meV per atom in nine of ten, but about one magnetic run in fifty ended in another state."}}, "run_times": {"relaxation_and_ground_state": ["The learned potential PET-MAD, first guess at the structure, which DFT may not use (12 atoms): 15 s on 4 vCPUs (AMD EPYC).", "r²SCAN+rVV10 single point, 2 runs (12 atoms, 30 k-points, spin-polarised): 36 to 51 s each on 4 vCPUs (Intel Xeon).", "r²SCAN+rVV10 single point, 14 runs: from 11 s (12 atoms, 96 k-points, light settings) to 78 s (24 atoms, 54 k-points, spin-polarised, light settings) on 16 vCPUs (Intel Xeon), summing to 7.5 min.", "r²SCAN+rVV10 relaxation, 4 runs (12 atoms): from 20 s (100 k-points, 5 steps) to 47 s (108 k-points, spin-polarised, 7 steps) on 16 vCPUs (Intel Xeon), summing to 2.3 min.", "r²SCAN+rVV10 single point with band energies, 2 runs (12 atoms, 100 k-points, spin-polarised): 29 s (bands at 38 k-points) and 83 s (bands at 108 k-points) on 16 vCPUs (Intel Xeon).", "Together these used 3.2 vCPU-hours."]}}